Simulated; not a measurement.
{"formula": "VIrP", "space_group": "Pnma", "property": "Bader charges", "method": {"name": "r²SCAN, with Bader's analysis of the density", "program": "our DFT code", "known_error": "In our tests on over 100 crystals, our DFT code's and VASP's mean charges of an element differed by 0.01 e in the median, and by about 0.3 e at most, in perchlorates, where our DFT code's match a calculation with all the electrons."}, "notes": ["A Bader charge is not an oxidation state: in a salt it's usually smaller, and in an alloy it also counts how the atoms share the space.", "Our own script averages the atoms' charges, and gives any maximum of the density on a bond between two like atoms of a non-metal or metalloid to those atoms.", "The values leave out spin–orbit coupling.", "The remaining notes are on the crystal's structure and ground state.", "r²SCAN can choose the wrong magnetic order, or give one to a crystal that really has none."], "caution": "The crystal's structure or ground state is in some doubt; see the notes after the results.", "structure": {"cell": {"a": 6.172, "b": 3.767, "c": 6.973}, "sites": [["V", "4c", 0.028, 0.25, 0.1685], ["Ir", "4c", 0.1464, 0.25, 0.5666], ["P", "4c", 0.2585, 0.25, 0.8782]], "relaxed_in": "r²SCAN", "starting_structure": "a calculated one from the Alexandria database"}, "values": {"mean_charges_e": {"V": 1.22, "Ir": -0.75, "P": -0.47}, "mean_basin_volumes_Å3": {"V": 9.9, "Ir": 17.2, "P": 13.5}}, "ground_state": {"method": "r²SCAN", "program": "our DFT code", "energy_above_hull_meV_per_atom": 0, "magnetic_order": "antiferromagnetic"}, "notes_on_the_results": {"notes": ["The remaining notes are on the crystal's structure and ground state.", "Calculated moments can open a gap as narrow as this crystal's in one that is really a metal, as r²SCAN's do in TaSe₂, though a real gap may also be wider."]}, "run_times": {"this_property": ["Our DFT code, r²SCAN single point with Bader charges (12 atoms, 224 k-points, spin-polarised): 2.0 min on 4 vCPUs (AMD EPYC)."]}}